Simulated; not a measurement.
{"formula": "Zn2NF", "space_group": "I-42d", "property": "infrared spectrum", "method": {"name": "r²SCAN, from the harmonic vibrations at Γ and the Born charges", "program": "dft", "known_error": "In our tests of r²SCAN on 200 measured infrared and Raman lines of 41 crystals, half of the frequencies were within 1.6% and nine in ten within 7%, soft ones worst, but no intensity was compared with a measurement."}, "notes": ["By symmetry, the optical modes are A1 + 3B1, seen in Raman spectra alone; 3B2 + 6E, seen in both Raman and infrared spectra; and 2A2, seen in neither.", "Only a few kinds of bond are examined in naming a mode's motion, so it may also stretch others.", "The lines are at their harmonic, transverse frequencies. Stability away from Γ wasn't calculated. Intensities are areas, averaged over directions and for a mole of the formula as it's written. A relative one has the largest as 100, and is null where symmetry forbids the line. Brackets give the direction of the field that is absorbed. Only the main shares of the kinetic energy are given.", "The remaining notes are on the crystal's structure and ground state.", "The gap in r²SCAN is typically 20 to 30% too narrow, by our tests."], "caution": "Some of these results are doubtful; see the notes after them.", "structure": {"cell": {"a": 4.636, "c": 9.806}, "sites": [["Zn", "8d", 0.1866, 0.25, 0.125], ["N", "4a", 0, 0, 0], ["F", "4b", 0, 0, 0.5]], "relaxed_in": "r²SCAN", "starting_structure": "a calculated one from the Alexandria database"}, "values": {"infrared_active_lines": 9, "strongest_line_cm-1": 694, "its_intensity_km_per_mol": 356, "total_intensity_km_per_mol": 1588, "highest_polar_longitudinal_frequency_cm-1": 750, "lines": [{"frequency_cm-1": 69, "symmetry": "E (⊥ c)", "relative_intensity": 0, "raman_active": true, "kinetic_energy": "Zn 98%"}, {"frequency_cm-1": 113, "symmetry": "B1", "relative_intensity": null, "raman_active": true, "kinetic_energy": "Zn 91%"}, {"frequency_cm-1": 120, "symmetry": "E (⊥ c)", "relative_intensity": 64, "raman_active": true, "kinetic_energy": "Zn 74%, F 17%"}, {"frequency_cm-1": 133, "symmetry": "B2 (∥ c)", "relative_intensity": 29, "raman_active": true, "kinetic_energy": "Zn 60%, F 38%"}, {"frequency_cm-1": 180, "symmetry": "B2 (∥ c)", "relative_intensity": 16, "raman_active": true, "kinetic_energy": "F 51%, Zn 45%"}, {"frequency_cm-1": 181, "symmetry": "A2", "relative_intensity": null, "raman_active": false, "kinetic_energy": "Zn 100%"}, {"frequency_cm-1": 191, "symmetry": "A1", "relative_intensity": null, "raman_active": true, "kinetic_energy": "Zn 100%"}, {"frequency_cm-1": 193, "symmetry": "B1", "relative_intensity": null, "raman_active": true, "kinetic_energy": "F 93%"}, {"frequency_cm-1": 201, "symmetry": "E (⊥ c)", "relative_intensity": 57, "raman_active": true, "kinetic_energy": "F 88%"}, {"frequency_cm-1": 211, "symmetry": "E (⊥ c)", "relative_intensity": 41, "raman_active": true, "kinetic_energy": "F 81%, Zn 18%"}, {"frequency_cm-1": 329, "symmetry": "A2", "relative_intensity": null, "raman_active": false, "kinetic_energy": "Zn 100%"}, {"frequency_cm-1": 563, "symmetry": "E (⊥ c)", "relative_intensity": 92, "raman_active": true, "kinetic_energy": "N 92%", "motion": "stretches Zn–N"}, {"frequency_cm-1": 624, "symmetry": "E (⊥ c)", "relative_intensity": 46, "raman_active": true, "kinetic_energy": "N 85%", "motion": "stretches Zn–N"}, {"frequency_cm-1": 694, "symmetry": "B2 (∥ c)", "relative_intensity": 100, "raman_active": true, "kinetic_energy": "N 85%", "motion": "stretches Zn–N"}, {"frequency_cm-1": 721, "symmetry": "B1", "relative_intensity": null, "raman_active": true, "kinetic_energy": "N 98%", "motion": "stretches Zn–N"}]}, "ground_state": {"method": "r²SCAN", "program": "dft", "energy_above_hull_meV_per_atom": 29, "magnetic_order": "none"}, "notes_on_the_results": {"notes": ["The second strongest line, at 563 cm⁻¹, is 92% as strong as the strongest, so a small error could make them change places.", "The Born charges, as means over directions and each element's atoms, are 1.85 for Zn, −1.97 for N and −1.72 for F. A line's dipole needn't follow from the mean Born charges, since their principal values run from 1.42 to 2.18 for Zn.", "The remaining notes are on the crystal's structure and ground state.", "The crystal lies 29 meV per atom above another structure of this formula, one from our own calculations in space group Pbam."]}, "run_times": {"this_property": ["r²SCAN DFPT Γ-point phonons, permittivity and Born charges with their ground state (8 atoms, 200 k-points, further k-points of its own for the field's response): 34 s on 16 vCPUs (Intel Xeon)."]}}